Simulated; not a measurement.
{"formula": "NiO2", "space_group": "P-3m1", "property": "point defect", "of": {"defect": "interstitial Li"}, "method": {"name": "DD-RSH-CAM supercell at one k-point, with the atoms held where r²SCAN+rVV10 left them after a search in PBEsol, and corrected for its size", "program": "VASP 6.6.1, with our DFT code for the band gap and the permittivities, and pydefect 0.10.1 for the correction"}, "notes": ["Charges from +1 to −1 were calculated, in a supercell of 72 atoms whose images lie 9.6 Å apart. There, at one mean-value k-point, away from Γ, VASP relaxed nine defect structures with PBEsol, and then, with r²SCAN+rVV10, the best at each charge that the defect held. A relaxation stops, often at its first step in the second functional, once it is predicted to gain under 4 meV more in the first or 8 meV in the second, and that gain is counted. One that runs out of steps may have up to 50 meV left. The size correction (after Kumagai and Oba) uses a static permittivity of 4.5 to 17.9 by axis.", "The remaining notes are on the crystal's structure and ground state.", "The gap in r²SCAN+rVV10 is typically 20 to 30% too narrow, by our tests."], "caution": "Some of these results are doubtful; see the notes after them.", "values": {"host_band_gap_eV": 2.9, "stable_charges": null, "transition_levels": null}, "structure": {"cell": {"a": 2.772, "c": 4.335}, "sites": [["Ni", "1a", 0, 0, 0], ["O", "2d", "1/3", "2/3", 0.2168]], "relaxed_in": "r²SCAN+rVV10", "starting_structure": "a guess, made by putting other elements into another crystal's structure, and relaxing or resizing it with learned potentials"}, "ground_state": {"method": "r²SCAN+rVV10", "program": "our DFT code", "energy_above_hull_meV_per_atom": 19, "magnetic_order": "none"}, "notes_on_the_results": {"notes": ["VASP then ran DD-RSH-CAM on two of the defect's structures and on the perfect cell, with the atoms held. Those are the states that were stable in r²SCAN or might become so, and the hybrid hasn't tested any other charge. The valence-band top is the perfect cell's highest level, moved by r²SCAN's step from its k-point to the true top, and the gap of 2.9 eV is DD-RSH-CAM's by our DFT code. DD-RSH-CAM's share of exact exchange falls from 100% at short range to 10% at long range, which is the inverse of the crystal's electronic permittivity, and is half way between at 0.3 Å. Where a band edge is made of d levels whose shell isn't full, DD-RSH-CAM's gap can be far too wide: by 1 to 3 eV in the monoxides from MnO to NiO (Liu et al., 2020, J. Phys.: Condens. Matter 32, 015502). In our tests it is 0.7 eV too wide in TiO₂, whose shell is empty, and in LiCoO₂, whose cobalt has no moment, it is 6.5 eV where HSE06 gives 4.2.", "The defect seems to be neutral at every Fermi level, with no level found in the gap. No positive state was found to be stable in the gap. No negative state was found to be stable in the gap.", "Counting from the valence-band top, the study from r²SCAN+rVV10's energies, in HSE06's gap of 2.5 eV, has (+1/0) shallow, about 0.085 eV from the conduction-band bottom by a hydrogen-like model.", "At a charge of 0, with one unpaired electron, it has 6 O at 2.04 Å and 2 Ni at 2.37 Å.", "At a charge of 0, DD-RSH-CAM leaves a force of 1.7 eV/Å, net of any in the perfect cell, on an atom, so that state might gain up to some tenths of an eV by relaxing.", "At a charge of 0 the host's own atoms have taken moments in the hybrid, which the runs without spin lack. That can make it far too stable, so these levels and energies can't be trusted.", "In our runs such a defect very seldom keeps an odd electron at every Fermi level, so another stable charge and its level may well have been missed. Only its likeliest places were calculated, so a lower one may have been missed. Only the nearest neighbours are listed, so longer bonds may be left out. The host's Ni may turn high-spin beside a defect, which wasn't sought, so lower states may have been missed.", "The remaining notes are on the crystal's structure and ground state.", "The crystal's relaxation began in space group C2/m with 3 atoms in the primitive cell, and ended within 0.03 Å of the higher symmetry of space group P-3m1."], "on_the_method": {"known_error": "This sort of defect wasn't checked systematically, but donors' levels deeper than 0.1 eV were 0.4 eV from measured ones on average, and anion vacancies' 0.2 eV."}}, "run_times": {"this_property": ["Our DFT code, r²SCAN DFPT permittivity and Born charges with their ground state (3 atoms, 726 k-points, 864-point k-mesh for the field's response in a reduced basis, 2,048-point k-mesh for the sum of the electric susceptibility): 34 s on 16 vCPUs (AMD EPYC).", "Our DFT code, RPA@r²SCAN dielectric matrix at one q-point with its ground state (3 atoms, 18 k-points, 259 empty bands, 150 eV screening cutoff): 3 s on 4 vCPUs (AMD EPYC).", "Our DFT code, DD-RSH-CAM single point (3 atoms, 600 k-points): 18 s on 16 vCPUs (AMD EPYC).", "Our DFT code, DD-RSH-CAM's screened stand-in single point with band energies (3 atoms, 600 k-points, bands at 7 k-points): 20 s on 16 vCPUs (AMD EPYC).", "Our DFT code, r²SCAN single point, 2 runs (3 atoms): 4 s (288 k-points) and 8 s (1,296 k-points) on 4 vCPUs (AMD EPYC).", "Our DFT code, r²SCAN single point with band energies, 4 runs (3 atoms): from 4 s (288 k-points, bands at 54 k-points) to 8 s (288 k-points, bands at 518 k-points) on 4 vCPUs (AMD EPYC), summing to 23 s.", "Our DFT code, HSE06 single point with band energies (3 atoms, 600 k-points, bands at 7 k-points): 34 s on 16 vCPUs (AMD EPYC).", "Our DFT code, r²SCAN DFPT Γ-point phonons, permittivity and Born charges with their ground state (3 atoms, 726 k-points, 864-point k-mesh for the field's response in a reduced basis, 2,048-point k-mesh for the sum of the electric susceptibility): 57 s on 16 vCPUs (AMD EPYC).", "pydefect, finite-size charge corrections, 10 runs: 2 to 3 s each on 4 vCPUs (AMD EPYC), summing to 23 s.", "Its runs, timed or not, include those on the perfect crystal, and the semilocal search for the defect's structures."]}}